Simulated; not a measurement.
{"material": "amorphous Al₅₂Si₂₆Ta₁₅Ti₇ oxide", "family": "silicate, aluminate and oxynitride glasses", "design": {"Al": 52, "Mg": 0, "Sr": 0, "La": 0, "Y": 0, "Sc": 0, "Ta": 15, "Ti": 7, "nitrogen": 0}, "nominal_atomic_percent": {"Al": 18.47, "Si": 9.24, "Ta": 5.33, "Ti": 2.49, "O": 64.48}, "method": "A learned potential (a NEP fitted to r²SCAN) cooled 16 melts of about 400 atoms from 3417 K at 7 K/ps in LAMMPS. Anions were kept from pairing in the melts, and any percentage of N in the name is of the anions. The densities and neighbours are the potential's, at 300 K, over the 16 that stayed amorphous. The mean coordination counts the anions around a cation, which lie within 2.4 Å of Al, 2.1 Å of Si, 2.6 Å of Ta and 2.55 Å of Ti. The neighbours are counted in the same way. The rest are means over small cells, which the potential quenched faster. r²SCAN in the DFT code relaxed the atoms without spin, in a cell whose volume the potential had set, and HSE06 was run on the result. A gap lies between a cell's highest filled and lowest empty levels at Γ, so tail and defect states count. The formation energy is from the elements' crystals and O₂ and N₂ molecules, with no correction. The quench is many orders of magnitude faster than any real melt's, and the glass has no hydrogen or pores, so a deposited film may be denser or lighter. This composition may crystallise or unmix when it is really melted.", "check_against_measurements": {"summary": "This method's density was compared with 56 measurements on bulk silicate, aluminate and oxynitride glasses, of which 23 were new after the potential's last refit. It was 4% low on average and 11% low at worst, in the only glass with Ta, and a change between two glasses was off by 3.7% (root mean square). Only one glass had Ti, and every one with nitrogen also had Mg, Sr, Sc, Y or La. The number density is the same quantity over the known mean mass, so it has the same errors. No deposited film was compared, and nor was any gap, formation energy or coordination number.", "properties": {"density": {"bar": "met", "least_change_taken_as_resolved": "8%"}, "number density": {"bar": "met", "least_change_taken_as_resolved": "8%"}}}, "density_g_per_cm3": {"mean": 3.51, "standard_error": 0.012}, "atoms_per_nm3": {"mean": 73.581, "standard_error": 0.304}, "mean_coordination": {"mean": 4.45, "standard_error": 0.01}, "formation_energy_ev_per_atom": {"mean": -3.024, "standard_error": 0.004}, "r2scan_gap_ev": {"mean": 3.513, "standard_error": 0.134}, "hse06_gap_ev": {"mean": 4.866, "standard_error": 0.127}, "each_glass_density_g_per_cm3": [3.489, 3.533, 3.492, 3.623, 3.504, 3.41, 3.549, 3.486, 3.484, 3.494, 3.55, 3.522, 3.504, 3.569, 3.504, 3.45], "neighbours": {"Al": {"O": {"number": 4.363, "distance_angstrom": 1.814}}, "Si": {"O": {"number": 4.007, "distance_angstrom": 1.632}}, "Ta": {"O": {"number": 5.287, "distance_angstrom": 1.975}}, "Ti": {"O": {"number": 4.95, "distance_angstrom": 1.941}}}, "small_cells": {"asked": 6, "relaxed": 6, "with_hse06": 6, "whose_relaxation_ended_early": 0, "with_crystalline_order": 0}, "run_times": ["a learned potential's quench at 7 K/ps in LAMMPS, 4 melts to a run, 4 runs (397 to 403 atoms): 2,695 to 2,879 s each on 4 vCPUs (Intel Xeon).", "a learned potential's quench of 6 small cells in LAMMPS (76 atoms): 189 s on 4 vCPUs (AMD EPYC).", "r²SCAN relaxation, 6 runs (76 to 82 atoms): 29 to 122 s each on 16 vCPUs (AMD EPYC, Intel Xeon).", "r²SCAN single point, 6 runs (76 to 82 atoms): 7 to 14 s each on 16 vCPUs (AMD EPYC, Intel Xeon).", "HSE06 single point, 6 runs (76 to 82 atoms): 14 to 43 s each on 16 vCPUs (AMD EPYC, Intel Xeon)."]}